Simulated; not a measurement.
{"formula": "AuRhSe4", "space_group": "C2/m", "property": "plasma frequency and Fermi velocity", "method": {"name": "r²SCAN", "program": "The DFT code and BoltzTraP2 26.3.1", "known_error": "In our tests on 28 metals, its plasma frequencies missed the measured ones by 13% in the median and were mostly too high, most of all in the magnets Fe and FeSn, at 1.7 and 2.6 times the measured."}, "notes": ["BoltzTraP2 interpolated the bands from 9777 irreducible k-points. The sums over the Fermi surface are at 300 K, without spin–orbit coupling. The plasma frequency is Drude's, unscreened. All electrons are taken to have one mean free path λ, which isn't calculated. Correlations that make electrons heavier are left out."], "caution": "Some of these results are doubtful; see the notes after them.", "values": {"plasma_frequency_eV": 1.03, "rms_fermi_velocity_1e5_m_per_s": 3.13, "resistivity_times_mean_free_path_1e-16_ohm_m2": 163, "lowest_plasma_frequency_eV": 0.6, "highest_plasma_frequency_eV": 1.25, "resistivity_times_mean_free_path_along_best_axis_1e-16_ohm_m2": 114, "resistivity_times_mean_free_path_along_worst_axis_1e-16_ohm_m2": 382}, "structure": {"cell": {"a": 11.681, "b": 3.732, "c": 6.963, "beta": 122.87}, "sites": [["Au", "2a", 0, 0, 0], ["Rh", "2d", 0, 0.5, 0.5], ["Se", "4i", 0.1129, 0, 0.7854], ["Se", "4i", 0.3384, 0, 0.6195]], "relaxed_in": "r²SCAN", "starting_structure": "a calculated one from the Alexandria database"}, "ground_state": {"method": "r²SCAN", "program": "dft", "energy_above_hull_meV_per_atom": 96, "magnetic_order": "none"}, "notes_on_the_results": {"notes": ["The plasma frequency is 1.25 eV at 8° from the normal to the ab plane, 1.12 along b and 0.60 at 8° from a, with a root mean square of 1.03. On their own k-mesh, these sums have 0.088 states per eV and atom at the Fermi level.", "The resistivity times λ is 114 × 10⁻¹⁶ Ω m² at 8° from the normal to the ab plane, 143 along b and 382 at 8° from a, with a harmonic mean of 163.", "In this method it has few carriers, whose number rests on a slight overlap of the bands, so these figures are only rough.", "The remaining notes are on the crystal's structure and ground state.", "The crystal lies 96 meV per atom above another structure of this formula, one built by analogy with a form of AuIrSe₄, in space group P2/m.", "The ground state's bands, in r²SCAN, touch or overlap only slightly, and that functional can close a real gap."]}, "run_times": {"this_property": ["r²SCAN single point with band energies, 14 runs (6 atoms, 384 k-points): from 9 s (bands at 180 k-points) to 39 s (bands at 1,955 k-points) on 16 vCPUs, summing to 4.7 min.", "BoltzTraP2, band interpolation and Boltzmann transport, 3 runs (6 atoms, 3 bands): from 2 s (180 irreducible k-points) to 6 s (1,224 irreducible k-points) on 4 vCPUs (AMD EPYC), summing to 11 s.", "BoltzTraP2, band interpolation and Boltzmann transport, 2 runs (6 atoms, 3 bands): 27 s (3,494 irreducible k-points) and 4.1 min (9,777 irreducible k-points) on 32 vCPUs (Intel Xeon).", "Together these used 3.7 vCPU-hours."]}}